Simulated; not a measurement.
{"formula": "La4Mg3Ni2", "space_group": "P2/m", "property": "Bader charges", "method": {"name": "r²SCAN, with Bader's analysis of the density", "program": "our DFT code", "known_error": "In our tests on over 100 crystals, our DFT code's and VASP's mean charges of an element differed by 0.01 e in the median, and by about 0.3 e at most, in perchlorates, where our DFT code's match a calculation with all the electrons."}, "notes": ["Sites are numbered by element in the order of the structure's list, and are given only where an element's atoms differ by 0.05 e or more.", "A Bader charge is not an oxidation state: in a salt it's usually smaller, and in an alloy it also counts how the atoms share the space.", "Our own script averages the atoms' charges, and gives any maximum of the density on a bond between two like atoms of a non-metal or metalloid to those atoms.", "Electrons between the atoms, as in an electride, count as an atom's unless the density has a maximum there."], "values": {"mean_charges_e": {"La": 0.9, "Mg": -0.16, "Ni": -1.57}, "charges_of_unlike_sites_e": {"La1": 0.73, "La2": 1.07, "Mg1": 0.19, "Mg2": -0.33}, "mean_basin_volumes_Å3": {"La": 28.5, "Mg": 26.7, "Ni": 24.9}}, "structure": {"cell": {"a": 7.934, "b": 3.788, "c": 8.626, "beta": 109.94}, "sites": [["La", "2m", 0.0948, 0, 0.7182], ["La", "2m", 0.3976, 0, 0.1775], ["Mg", "1b", 0, 0.5, 0], ["Mg", "2n", 0.2985, 0.5, 0.4913], ["Ni", "2n", 0.3389, 0.5, 0.901]], "relaxed_in": "r²SCAN", "starting_structure": "a calculated one, made by putting other elements into a structure from the Materials Project or the Crystallography Open Database and relaxing it with the learned potential PET-OMat"}, "ground_state": {"method": "r²SCAN", "program": "our DFT code", "energy_above_hull_meV_per_atom": 0, "magnetic_order": "none"}, "run_times": {"this_property": ["Our DFT code, r²SCAN single point with Bader charges (9 atoms, 378 k-points): 19 s on 16 vCPUs (AMD EPYC)."]}}